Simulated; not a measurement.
{"formula": "C26H32N4O8Zn", "space_group": "P-1", "property": "Seebeck coefficient against doping and temperature", "of": {"carriers": "electrons"}, "method": {"name": "Boltzmann equation at a constant relaxation time, on HSE06's bands with spin–orbit coupling, as our own script fitted them to its levels and r²SCAN's", "program": "The DFT code and BoltzTraP2 26.3.1", "known_error": "In our only tests with gaps over 1 eV in r²SCAN, on three oxides and TiCoSb, whose gaps reach 2.2 eV, it fell short of all 14 measured coefficients, typically by a third. Our checks add no k-points between the lines that a note describes, so a value can occasionally be off by several times what they show, above all where many bands cross near an edge, as in a supercell."}, "notes": ["Each mass is that of one parabolic band with as many electrons and the same conductivity or Seebeck coefficient.", "While one sign of carrier conducts, the coefficient depends on how the relaxation time changes with energy, and not on its length. The second set of values has scattering in proportion to the density of states, which in doped crystals missed measurements by more, nearly always falling short, and sometimes had the wrong sign.", "The highest power factor is sought among the dopings of 10¹⁷ to 10²¹ per cm³ that give the coefficient the carriers' own sign, and leave the Fermi level within 0.5 eV of the gap.", "Doping only moves the Fermi level in the static crystal's bands, which is crude at 10²¹ per cm³. Phonon drag and polarons are left out, and whether the crystal can be so doped or so heated isn't calculated.", "The remaining notes are on the crystal's structure and ground state.", "The gap in r²SCAN+rVV10 is typically 20 to 30% too narrow, by our tests."], "caution": "Some of these results are doubtful; see the notes after them.", "values": {"net_doping_per_cm3": [1e+18, 1e+19, 1e+20, 1e+21], "seebeck_coefficient_microvolt_per_K": {"300 K": [-682, -484, -285, -94], "600 K": [-733, -534, -336, -135], "900 K": [-752, -554, -355, -150]}, "seebeck_coefficient_with_scattering_by_density_of_states_microvolt_per_K": {"300 K": [-689, -491, -295, -128], "600 K": [-748, -550, -351, -145], "900 K": [-760, -562, -362, -152]}, "seebeck_coefficient_by_axis_microvolt_per_K": {"best conducting": {"300 K": [-688, -489, -292, -107], "600 K": [-744, -546, -347, -145], "900 K": [-761, -563, -364, -157]}, "second": {"300 K": [-666, -467, -266, -23], "600 K": [-678, -479, -278, -49], "900 K": [-691, -492, -292, -77]}, "third": {"300 K": [null, null, null, null], "600 K": [null, null, null, null], "900 K": [null, null, null, null]}}, "conductivity_over_relaxation_time_1e18_per_ohm_m_s": {"300 K": [0.0067, 0.067, 0.66, 5.8], "600 K": [0.0059, 0.059, 0.58, 5.4], "900 K": [0.0052, 0.052, 0.52, 4.8]}, "conductivity_over_relaxation_time_by_axis_1e18_per_ohm_m_s": {"best conducting": {"300 K": [0.015, 0.15, 1.5, 15], "600 K": [0.015, 0.15, 1.5, 15], "900 K": [0.014, 0.14, 1.4, 13]}, "second": {"300 K": [0.0044, 0.044, 0.43, 2.7], "600 K": [0.0029, 0.029, 0.28, 1.7], "900 K": [0.0019, 0.019, 0.19, 1.2]}, "third": {"300 K": [null, null, null, null], "600 K": [null, null, null, null], "900 K": [null, null, null, null]}}, "fermi_level_above_the_conduction_band_bottom_eV": {"300 K": [-0.15, -0.09, -0.03, 0.06], "600 K": [-0.34, -0.22, -0.1, 0.05], "900 K": [-0.55, -0.37, -0.19, 0.02]}, "conductivity_mass_in_electron_masses": {"300 K": [4.2, 4.2, 4.3, 4.9], "600 K": [4.8, 4.8, 4.8, 5.2], "900 K": [5.4, 5.4, 5.4, 5.9]}, "seebeck_mass_in_electron_masses": {"300 K": [4.3, 4.3, 4.2, 3.3], "600 K": [3.2, 3.2, 3.1, 2.6], "900 K": [2.5, 2.5, 2.4, 2.0]}, "highest_power_factor_over_relaxation_time_1e10_W_per_m_K2_s": {"300 K": 7.1, "600 K": 11, "900 K": 12}, "doping_at_that_power_factor_per_cm3": {"300 K": 4e+20, "600 K": 6e+20, "900 K": 6e+20}, "seebeck_coefficient_at_that_power_factor_microvolt_per_K": {"300 K": -177, "600 K": -182, "900 K": -192}, "gap_of_these_bands_eV": 3.35}, "structure": {"cell": {"a": 8.346, "b": 8.918, "c": 9.899, "alpha": 67.62, "beta": 64.34, "gamma": 77.55}, "sites": [["N", "2i", 0.1267, 0.1559, 0.0273], ["N", "2i", 0.2562, 0.9481, 0.8419], ["H", "2i", 0.0164, 0.3804, 0.9312], ["H", "2i", 0.1029, 0.3761, 0.0679], ["H", "2i", 0.093, 0.4817, 0.3025], ["H", "2i", 0.1484, 0.8007, 0.7117], ["H", "2i", 0.1405, 0.085, 0.1318], ["H", "2i", 0.1417, 0.0734, 0.3505], ["H", "2i", 0.2114, 0.6004, 0.8026], ["H", "2i", 0.2646, 0.0114, 0.7287], ["H", "2i", 0.285, 0.2619, 0.7899], ["H", "2i", 0.2832, 0.7065, 0.9773], ["H", "2i", 0.349, 0.7527, 0.4164], ["H", "2i", 0.3938, 0.2283, 0.9187], ["H", "2i", 0.4266, 0.7536, 0.7744], ["H", "2i", 0.391, 0.9265, 0.9834], ["H", "2i", 0.4668, 0.2355, 0.5158], ["H", "2i", 0.5134, 0.0231, 0.7796], ["Zn", "1a", 0, 0, 0], ["C", "2i", 0.0275, 0.3088, 0.0445], ["C", "2i", 0.1271, 0.7899, 0.2813], ["C", "2i", 0.1578, 0.7168, 0.8229], ["C", "2i", 0.1863, 0.4847, 0.3505], ["C", "2i", 0.2164, 0.6319, 0.3517], ["C", "2i", 0.2448, 0.1802, 0.4238], ["C", "2i", 0.2739, 0.3427, 0.4156], ["C", "2i", 0.2916, 0.7749, 0.8565], ["C", "2i", 0.3025, 0.1765, 0.8971], ["C", "2i", 0.3348, 0.6357, 0.4149], ["C", "2i", 0.3795, 0.0125, 0.8738], ["C", "2i", 0.3973, 0.3491, 0.4731], ["C", "2i", 0.4325, 0.496, 0.4718], ["O", "2i", 0.0449, 0.7894, 0.2008], ["O", "2i", 0.1469, 0.9134, 0.3042], ["O", "2i", 0.1521, 0.186, 0.3418], ["O", "2i", 0.3039, 0.0532, 0.4968]], "relaxed_in": "r²SCAN+rVV10", "starting_structure": "a measured one from the Crystallography Open Database"}, "ground_state": {"method": "r²SCAN+rVV10", "program": "dft", "energy_above_hull_meV_per_atom": 139, "magnetic_order": "none"}, "notes_on_the_results": {"notes": ["The bands are r²SCAN's, corrected by a fit to HSE06's own levels at 48 k-points. Near the edges the fit misses a point that is left out of it by about 13 meV, on average.", "The bands have a gap of 3.35 eV, against a gap of 2.19 eV in r²SCAN with spin–orbit coupling.", "Within 0.3 eV of their bottom, the conduction bands have minima at the zone-boundary point k = (0.5, 0.5, 0.5) (one valley) and at the zone-boundary point k = (0.5, 0, 0) (one valley, 0.19 eV higher). Here k is in the reciprocal axes of the conventional cell. Valleys with a barrier of under 15 meV between them count as one. Where two bands cross, the interpolation can make the crossing look like a valley.", "The sums count the calculated bands' states within 1.2 eV of the band edges, with BoltzTraP2's limit on the Fermi function's argument (fd._FD_XMAX) set to 60. For the second set, our script finds the mean squared velocity at each energy in bins of 0.005 meV, on up to eight randomly shifted k-meshes.", "BoltzTraP2 interpolated the bands from 424 k-points that symmetry leaves distinct, and misses further points near the edges by about 1 meV. The crystal's lattice planes lie up to 8.4 Å apart, so each k-point near a band edge was put on a line of 12 across the zone, at right angles to those planes. As a check, the sums were repeated with lines of half as many, and with a Fourier series that is smoother from one line to the next, each time with other random shifts. That changes the given tables of Seebeck coefficients and conductivities by 5% or less, with a coefficient's size taken as at least 86 μV/K and at most 500. Any that it changes by over 5%, or doesn't give, is null, as is an axis's coefficient wherever its conductivity is. So is any mass or power factor that rests on one, or itself changes by over 10%, or whose best doping isn't settled. The values along an axis are null wherever it conducts under 2% as well as the best, since the fit's errors of a few meV can exceed the bands' own dispersion along it.", "The values without an axis are for grains of all orientations side by side. In so low a symmetry the axes are the conductivity's principal ones, which are found anew at each doping and temperature. It can conduct under 5% as well along the third as it does at best, so the coefficient there is of little use.", "The remaining notes are on the crystal's structure and ground state.", "Its volume ends 6% smaller than in the measured structure from which it began. The calculation leaves out thermal and zero-point expansion."]}, "run_times": {"this_property": ["r²SCAN single point, 2 runs (71 atoms): 11 s (18 k-points) and 26 s (72 k-points) on 16 vCPUs (AMD EPYC).", "r²SCAN single point with band energies, 3 runs (71 atoms, 18 k-points): from 17 s (bands at 15 k-points) to 44 s (bands at 98 k-points) on 16 vCPUs (AMD EPYC), summing to 79 s.", "r²SCAN+SOC single point with band energies, 5 runs (71 atoms, 18 k-points): from 22 s (bands at 6 k-points) to 1.8 min (bands at 62 k-points) on 16 vCPUs (Intel Xeon), summing to 5.8 min.", "Gaussian-process model of a hybrid's correction to the bands, 4 runs: 1 s each on 4 vCPUs (Intel Xeon), summing to 4 s.", "HSE06+SOC single point with band energies, 7 runs (71 atoms, 8 k-points, bands at 6 k-points, light settings): 2.1 to 4.8 min each on 32 vCPUs (Intel Xeon), summing to 23 min.", "r²SCAN+SOC single point with band energies, 4 runs (71 atoms, 18 k-points): from 2.2 min to 4.2 min (both of those: bands at 70 k-points) on 16 vCPUs (Intel Xeon), summing to 12 min.", "BoltzTraP2, band interpolation and Boltzmann transport, 3 runs (71 atoms, 9 bands): from 9 s (424 irreducible k-points) to 15 s (214 irreducible k-points) on 4 vCPUs (AMD EPYC), summing to 36 s.", "BoltzTraP2, band interpolation and search for valleys (71 atoms, 9 bands, 151 irreducible k-points): 2 s on 4 vCPUs (AMD EPYC).", "Together these used 18 vCPU-hours."]}}